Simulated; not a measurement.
{"formula": "NaBiCl4", "space_group": "C2/c", "property": "band gap", "method": {"name": "HSE06, without phonons or spin–orbit coupling, but for the values that name the coupling", "program": "dft", "known_error": "In our tests on 56 compounds of Tl, Pb or Bi, HSE06 without spin–orbit coupling missed the measured gap by 0.5 eV on average, and was usually too wide."}, "notes": ["HSE06's band edges were sought on its k-mesh, at points where the ground state's bands lie at or near their edges, and where its own levels pointed to a narrower gap. So a place that symmetry doesn't fix is usually taken from those bands, and is only rough.", "The change that spin–orbit coupling makes to the gap is from HSE06 made self-consistent with it.", "In our tests on 16 gaps under 4 eV, HSE06 with the coupling was 0.2 eV narrower than measured on average, and it can be 1 eV narrower in an ionic crystal.", "Coordinates of k are in the reciprocal axes of the conventional cell."], "caution": "The crystal's structure or ground state is in some doubt; see the notes after the results.", "values": {"band_gap_eV": 4.82, "gap_type": "direct", "valence_top_at": "near k = (0.25, 1, −0.26)", "conduction_bottom_at": "near k = (0.25, 1, −0.26)", "least_direct_gap_eV": 4.82, "band_gap_with_spin_orbit_eV": 3.72, "gap_type_with_spin_orbit": "indirect, but nearly direct", "least_direct_gap_with_spin_orbit_eV": 3.75}, "structure": {"cell": {"a": 7.642, "b": 16.182, "c": 6.998, "beta": 124.63}, "sites": [["Na", "4e", 0, 0.0623, 0.25], ["Bi", "4e", 0, 0.8209, 0.25], ["Cl", "8f", 0.2337, 0.0666, 0.7352], ["Cl", "8f", 0.2361, 0.187, 0.2228]], "relaxed_in": "r²SCAN+rVV10", "starting_structure": "a calculated one from the Alexandria database"}, "ground_state": {"method": "r²SCAN+rVV10", "program": "dft", "energy_above_hull_meV_per_atom": 24, "band_gap_eV": 4.26, "band_gap_with_spin_orbit_eV": 3.18, "magnetic_order": "none"}, "notes_on_the_results": {"notes": ["The remaining notes are on the crystal's structure and ground state.", "The crystal lies 24 meV per atom above another structure of this formula, one from our own calculations in space group P-1."]}, "run_times": {"this_property": ["HSE06 single point with band energies, 2 runs (12 atoms): 10 s (12 k-points, bands at 4 k-points) and 17 s (20 k-points, bands at 6 k-points) on 16 vCPUs (Intel Xeon).", "HSE06+SOC single point with band energies (12 atoms, 12 k-points, bands at 4 k-points): 86 s on 16 vCPUs (Intel Xeon).", "Together these used 30 vCPU-minutes."]}}